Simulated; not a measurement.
{"formula": "K2TlTiCl6", "space_group": "P-1", "property": "refractive index and optical absorption", "method": {"name": "r²SCAN+U+rVV10 by independent particles, moved to HSE06's gap, without excitons, local fields, phonons or spin–orbit coupling", "program": "dft", "known_error": "We have no test on magnets, and in our tests on 54 other crystals with direct gaps over 1.2 eV, it missed the refractive index measured below the gap by 3% on average."}, "notes": ["In a magnet one shift for all transitions is crude, and those within an ion's own shell, which colour many such crystals, are missing. If p, d or f levels of Tl form a band edge, spin–orbit coupling mixes them, which can brighten a weak or forbidden transition, though not one that parity forbids, and can shrink the spread between polarisations.", "The onsets share the error of HSE06's gap. In our tests on 44 magnetic insulators of 3d metals, HSE06 missed the measured gap, mostly an edge of absorption, by 0.7 eV on average, and was usually too wide.", "Coordinates of k are in the reciprocal axes of the conventional cell.", "The remaining notes are on the crystal's structure and ground state.", "In our tests on five chlorides and bromides, the gap in r²SCAN with a U was up to 1.5 eV too narrow.", "r²SCAN+U+rVV10 can choose the wrong magnetic order, or give one to a crystal that really has none.", "A U can give moments to a compound with one d electron that really has none, as it does the metal SrVO₃, and VO₂, whose ions really pair.", "With a U, an order of the d orbitals can distort a crystal far more than it really does."], "caution": "Some of these results are doubtful; see the notes after them.", "structure": {"cell": {"a": 6.9, "b": 7.088, "c": 7.594, "alpha": 65.05, "beta": 64.01, "gamma": 64.97}, "sites": [["K", "2i", 0.273, 0.2398, 0.2695], ["Tl", "1a", 0, 0, 0], ["Ti", "1h", 0.5, 0.5, 0.5], ["Cl", "2i", 0.1717, 0.3775, 0.6601], ["Cl", "2i", 0.2798, 0.8167, 0.6328], ["Cl", "2i", 0.3971, 0.7117, 0.1824]], "relaxed_in": "r²SCAN+U+rVV10 (U = 1.4 eV on Ti)", "starting_structure": "a calculated one from the Alexandria database"}, "values": {"refractive_index_at_long_wavelengths": 1.78, "electronic_permittivity": 3.17, "refractive_index_at_589_nm": 1.83, "refractive_index_at_589_nm_by_polarisation": {"at 19° from b": 1.81, "at 40° from a": 1.83, "at 58° from a": 1.85}, "birefringence_at_long_wavelengths": 0.034, "birefringence_at_589_nm": 0.039, "abbe_number": 22, "onset_of_direct_absorption_at_1_per_μm_eV": 3.86, "onset_above_band_gap_eV": 1.17, "onset_of_direct_absorption_at_10_per_μm_eV": 4.66, "direct_absorption_at_589_nm_per_μm": 0, "efficiency_of_an_ideal_solar_cell_0.5_μm_thick_by_direct_absorption_percent": 1.3}, "ground_state": {"method": "r²SCAN+U+rVV10", "program": "dft", "energy_above_hull_meV_per_atom": 40, "magnetic_order": "ferromagnetic", "kind_of_order_is_decided_in_this_method": false}, "notes_on_the_results": {"notes": ["Every transition is moved up by 1.00 eV, which makes the least direct gap 2.81 eV, as in HSE06. The band gap in HSE06 is 2.69 eV, and without phonons nothing is absorbed between the two.", "The transition across r²SCAN+U+rVV10's least direct gap, at the zone-boundary point k = (0, 0.5, 0.5), is forbidden or nearly so: its Kane energy 2|p|²/m is under 0.01 eV. No transition at that point up to 3.0 eV higher has a mean Kane energy of 1 eV.", "Direct absorption that is under 1 per μm, but can still matter in a thick piece, begins at the least direct gap of 2.81 eV.", "Some polarisation reaches 1 per μm at 2.89 eV, but from 2.98 to 3.83 eV none does, and only at 3.96 eV do they all. The first polarisation lies at 6° from c and the last at 56° from c, 54° apart. In between, the strongest absorption falls back to 0.00 per μm, at 3.32 eV.", "Up to 10 eV, the mean ε₂, smoothed by 0.1 eV, has peaks of 0.75 at 4.1 eV, 2.6 at 5.8 eV, 3.2 at 7.1 eV and 3.0 at 7.8 eV.", "Sunlight (AM1.5G) offers 4.1 mA/cm² above the band gap of 2.69 eV, of which a film 500 nm thick on a mirror, with no reflection at its front, absorbs 0.6 by direct transitions. With only the radiative loss of a perfect absorber with that gap, a film's efficiency would be 1.3%.", "A weaker band lies below the main absorption, and the onset at 1 per μm may be either's.", "The remaining notes are on the crystal's structure and ground state.", "The crystal's relaxation moved far from the starting structure.", "The crystal's relaxation began in space group R3 with 10 atoms in the primitive cell, and didn't keep that symmetry.", "The magnetic order is undecided, since the lowest states are too close to rank with confidence.", "The gap depends on the order: in r²SCAN+U+rVV10 and on the same k-points, another state, with opposed spins and no net moment, has a gap that is 0.08 eV wider."]}, "run_times": {"this_property": ["HSE06 single point with band energies (10 atoms, 3×3×3 k-mesh, bands at 9 k-points, spin-polarised): 87 s on 16 vCPUs (Intel Xeon).", "r²SCAN+U+rVV10 single point with independent-particle optics (10 atoms, 144 k-points, 72-point k-mesh for the optics, 100 bands, k·p interpolation between the k-points, spin-polarised): 97 s on 16 vCPUs (Intel Xeon).", "r²SCAN+U+rVV10 single point with independent-particle optics (10 atoms, 144 k-points, 1 k-point for the optics, 24 empty bands, spin-polarised): 1.7 min on 16 vCPUs (Intel Xeon).", "Together these used 76 vCPU-minutes."]}}